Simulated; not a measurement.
{"formula": "Na4CdP2", "space_group": "R-3m", "property": "spin–orbit splittings at the band edges", "method": {"name": "r²SCAN with spin–orbit coupling", "program": "dft", "known_error": "In our tests on 11 semiconductors with no atom heavier than tellurium, r²SCAN's split-off energies were typically 5% under the measured ones (in Carrier and Wei, arXiv:cond-mat/0403409), while its gaps are usually too narrow, and its spin splittings have had only one test against measurement (Sakano et al., arXiv:1205.3005)."}, "notes": ["The bands, and so the gap, were made self-consistent with spin–orbit coupling, with no atom moved.", "The crystal has an inversion, which with time reversal keeps every level twofold, so no band's spins are split.", "Coordinates of k are in the reciprocal axes of the conventional cell.", "The remaining notes are on the crystal's structure and ground state.", "The gap in r²SCAN+rVV10 is typically 20 to 30% too narrow, by our tests."], "values": {"r²SCAN_gap_without_the_coupling_eV": 1.2, "r²SCAN_gap_with_the_coupling_eV": 1.18, "valence_top_at": "zone-boundary point k = (0, 0, 1.5)", "conduction_bottom_at": "Γ", "valence_spin_splitting_meV": 0, "valence_spin_splitting_coefficient_α_eV_Å": 0, "conduction_spin_splitting_meV": 0, "conduction_spin_splitting_coefficient_α_eV_Å": 0}, "structure": {"cell": {"a": 4.968, "c": 25.486}, "sites": [["Na", "6c", 0, 0, 0.2065], ["Na", "6c", 0, 0, 0.4057], ["Cd", "3a", 0, 0, 0], ["P", "6c", 0, 0, 0.0938]], "relaxed_in": "r²SCAN+rVV10", "starting_structure": "a calculated one from the Materials Project"}, "ground_state": {"method": "r²SCAN+rVV10", "program": "dft", "energy_above_hull_meV_per_atom": 19, "magnetic_order": "none"}, "notes_on_the_results": {"notes": ["Without the coupling, neither edge is a threefold level that lies clear of the other bands, so no split-off energy is given."]}, "run_times": {"this_property": ["r²SCAN single point, 2 runs (7 atoms): 6 s (50 k-points) and 9 s (256 k-points) on 4 vCPUs (AMD EPYC).", "r²SCAN single point with band energies, 2 runs (7 atoms, 50 k-points): 6 s (bands at 13 k-points) and 10 s (bands at 56 k-points) on 4 vCPUs (AMD EPYC).", "r²SCAN+SOC single point with band energies (7 atoms, 50 k-points, with a search for the band edges over many further k-points): 6 s on 16 vCPUs (AMD EPYC).", "Together these used 3.7 vCPU-minutes."]}}